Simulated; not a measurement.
{"formula": "Cs2Te3", "space_group": "Cmc2_1", "property": "point defect", "of": {"defect": "O on Te's site", "site": ["Te", "8b", 0.2495, 0.3326, 0.8516]}, "method": {"name": "HSE06 supercell at one k-point, with the atoms held where r²SCAN+rVV10 left them after a search in PBEsol, and corrected for its size", "program": "VASP 6.6.1, with our DFT code for the band gap and the permittivities, and pydefect 0.10.1 for the correction"}, "notes": ["Charges from +2 to −2 were calculated, in a supercell of 50 atoms whose images lie 12.1 Å apart. There, at one mean-value k-point, away from Γ, VASP relaxed 20 defect structures with PBEsol, and then, with r²SCAN+rVV10, the best at each charge that the defect held. A relaxation stops, often at its first step in the second functional, once it is predicted to gain under 4 meV more in the first or 8 meV in the second, and that gain is counted. One that runs out of steps may have up to 50 meV left. The size correction (after Kumagai and Oba) uses a static permittivity of 6.0 to 14.5 by axis. Of two sites it is on the one that is lowest at a charge of 0, by 0.86 eV in PBEsol. Its other charges were started only there, and on another site its levels may differ.", "The remaining notes are on the crystal's structure and ground state.", "Without spin–orbit coupling, a narrow gap in r²SCAN+rVV10 of a compound of Sb, Te, Hg or Tl can be too wide as well as too narrow."], "caution": "Some of these results are doubtful; see the notes after them.", "structure": {"cell": {"a": 8.581, "b": 12.132, "c": 8.567}, "sites": [["Cs", "4a", 0, 0.0802, 0], ["Cs", "4a", 0, 0.4095, 0.2168], ["Te", "4a", 0, 0.2808, 0.6539], ["Te", "8b", 0.2495, 0.3326, 0.8516]], "relaxed_in": "r²SCAN+rVV10", "starting_structure": "a calculated one from the Materials Project"}, "values": {"host_band_gap_eV": 1.16, "stable_charges": [2, 0], "further_charges_may_be_stable": true, "transition_levels": [{"charges": "+2/0", "above_valence_band_eV": 0.22, "below_conduction_band_eV": 0.94}]}, "ground_state": {"method": "r²SCAN+rVV10", "program": "our DFT code", "energy_above_hull_meV_per_atom": 0, "magnetic_order": "none"}, "notes_on_the_results": {"notes": ["VASP then ran HSE06 on four of the defect's structures and on the perfect cell, with the atoms held. Those are the states that were stable in r²SCAN or might become so, and the hybrid hasn't tested any other charge. The valence-band top is the perfect cell's highest level, moved by r²SCAN's step from its k-point to the true top, and the gap of 1.2 eV is HSE06's by our DFT code. These values leave out spin–orbit coupling, which narrows the ground state's gap by 0.05 eV.", "As the Fermi level rises through the gap, the defect's charge goes from +2 to 0. (+2/0) lies 0.22 eV above the valence-band top and 0.94 eV below the conduction-band bottom. It takes more than one electron at once, and there the charge +1 lies at most 0.22 eV higher (which is what a free hole adds to the charge of 0), so the size of any negative U isn't known. No negative state was found to be stable in the gap (though the crossing (0/−2) lies only 0.20 eV inside the conduction band).", "Counting from the valence-band top, the study from r²SCAN+rVV10's energies, in the same gap, has no level in the gap.", "At a charge of 0, it has 1 Te at 1.90 Å, where Te had 1 Te at 2.80 Å, and lies 1.5 Å off the site. At a charge of +2, it has 1 Te at 1.85 Å, where Te had 1 Te at 2.80 Å, and lies 3.2 Å off the site.", "At a charge of −2, HSE06 leaves a force of 0.9 eV/Å, net of any in the perfect cell, on an atom of a localised state that misses being stable by 0.39 eV, so that state might gain up to some tenths of an eV by relaxing.", "That near the valence-band top, and at so high a charge, (+2/0) may not lie in the gap at all, given the error of the correction for the cell's size.", "At a charge of +2 it has moved so far that it is really an interstitial beside a vacancy. An electron that might trap itself beside it wasn't sought. Only the nearest neighbours are listed, so longer bonds may be left out."], "on_the_method": {"known_error": "This sort of defect wasn't checked systematically, but donors' levels deeper than 0.1 eV were 0.3 eV from measured ones on average, and anion vacancies' 0.5 eV."}}, "run_times": {"this_property": ["Our DFT code, r²SCAN single point, 2 runs (10 atoms): 14 s (3×3×3 k-mesh) and 29 s (90 k-points) on 4 vCPUs (AMD EPYC).", "Our DFT code, r²SCAN single point with band energies (10 atoms, 60 k-points, bands at 78 k-points): 23 s on 16 vCPUs (AMD EPYC).", "Our DFT code, r²SCAN single point with band energies (10 atoms, 60 k-points, bands at 17 k-points): 37 s on 4 vCPUs (AMD EPYC).", "Our DFT code, HSE06 single point with band energies (10 atoms, 48 k-points, bands at 3 k-points): 2.4 min on 32 vCPUs (Intel Xeon).", "Our DFT code, r²SCAN single point with band energies (10 atoms, 48 k-points, bands at 4 k-points): 20 s on 4 vCPUs (AMD EPYC).", "Our DFT code, r²SCAN DFPT Γ-point phonons, permittivity and Born charges with their ground state (10 atoms, 60 k-points, 240-point k-mesh for the density and further k-points of its own for the field's response): 5.3 min on 16 vCPUs (Intel Xeon).", "pydefect, finite-size charge corrections, 22 runs: 2 to 3 s each on 4 vCPUs, summing to 48 s.", "Its runs, timed or not, include those on the perfect crystal, and the semilocal search for the defect's structures."]}}